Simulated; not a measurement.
{"material": "amorphous Hf₀.₇Mg₀.₃O₁.₄₆N₀.₁₆ on GaN", "family": "amorphous insulators on GaN and silicon carbide", "design": {"channel": "GaN", "host": "Hf", "guest": "Mg", "share": 0.3, "nitrogen": 0.1}, "what": "one periodic stack of amorphous Hf₀.₇Mg₀.₃O₁.₄₆N₀.₁₆ and GaN(0001), with two interfaces", "formula": "Ga120Hf30Mg13H18N128O70", "method": "Quenched from the melt with the learned potential PET-MAD, and partly relaxed in r²SCAN with the channel's inner planes held. The barriers use this stack's line-up, HSE06 edges for the channel, and dielectric-dependent PBE0 edges for the vibrating glass. The channel is two mirrored halves, whose backs are capped with hydrogen and face each other across a gap.", "check_against_measurements": {"summary": "Barriers for holes were compared with 18 photoemission values from three groups, mostly of simple oxides on GaN. A change of insulator within one group's values was 0.63 eV off, against 1.03 eV for predicting no change, but among the metal oxides alone it was hardly better than predicting no change. Barriers for electrons failed the same check (1.6 eV off, no better than no change), and oxynitrides, the interface's own dipole and the other properties are unchecked.", "properties": {"barrier for holes": {"bar": "missed, with an error in a change of 0.63 eV, where 0.5 was allowed and predicting no change gives 1.03", "least_change_taken_as_resolved": "0.65 eV"}}, "failed": {"barrier for electrons": "an error in a change of 1.63 eV, against a bar of 0.50 and 1.60 for predicting no change"}}, "known_limit": "Against 12 measured cases on GaN and SiC, ten of this method's conduction edges were within about 0.8 eV, as often high as low. MgO's was about 3 eV too low, and that of an oxide of Al and Ti 1.5 eV too high. So a change in the barrier for electrons between insulators was no better than predicting none.", "caveats": ["By our own rule, a cell is partly crystallised if its cations' strongest Bragg peak is over half a perfect crystal's. Glassy ones have 0.15 to 0.4 of it, and some lie between.", "The hybrid's gaps of these glasses can miss those of real films by about 2 eV either way. Silica's is 9.9 eV against a measured 8.9 (Afanas'ev and Stesmans, 2000), and MgO's barriers on GaN are 2.3 eV for holes and 0.1 for electrons, against a measured 1.2 and 2.8 (Supardan and colleagues, 2019)."], "against_photoemission": "This very pair wasn't compared. In the check's HfO₂ on GaN, the barrier for holes is 0.31 eV above the median of 2 series of measurements (whose values span 1.3 eV). Nitrogen moves the valence edge, and this design may miss by another amount.", "quench_ps": 13.8, "partly_crystallised": false, "strongest_bragg_peak_of_the_cations": 0.276, "barriers_ev": {"electrons": 1.798, "holes": 0.509}, "r2scan_gap_at_one_k_point_ev": 2.072, "largest_force_left_ev_angstrom": 0.095, "structure_from_learned_potential": {"lattice_angstrom": [[9.567, 5.524, 0.0], [-9.567, 5.524, 0.0], [0.0, 0.0, 45.042]], "sites_fractional": [["Ga", 0.002, 0.501, 0.6242], ["Ga", 0.1658, 0.8335, 0.6228], ["Ga", 0.9973, 0.9991, 0.6207], ["Ga", 0.1656, 0.3331, 0.623], ["Ga", 0.3311, 0.6664, 0.6247], ["Ga", 0.3347, 0.1673, 0.6204], ["Ga", 0.4992, 0.5001, 0.6205], ["Ga", 0.6649, 0.8338, 0.6221], ["Ga", 0.5007, 0.9993, 0.6226], ["Ga", 0.6696, 0.3346, 0.6222], ["Ga", 0.8356, 0.6657, 0.6221], ["Ga", 0.8338, 0.1666, 0.6234], ["N", 0.166, 0.6664, 0.609], ["N", 0.3345, 0.9992, 0.6083], ["N", 0.1661, 0.1676, 0.6081], ["N", 0.3312, 0.5004, 0.6086], ["N", 0.4972, 0.8309, 0.6086], ["N", 0.5028, 0.334, 0.6081], ["N", 0.6681, 0.6679, 0.6085], ["N", 0.8312, 0.0006, 0.6083], ["N", 0.6681, 0.1671, 0.6088], ["N", 0.8362, 0.499, 0.6085], ["N", 0.9993, 0.8331, 0.6078], ["N", 0.9989, 0.3336, 0.6093], ["Ga", 0.1667, 0.6663, 0.5656], ["Ga", 0.3336, 0.9993, 0.565], ["Ga", 0.1666, 0.1673, 0.5648], ["Ga", 0.3326, 0.5005, 0.5653], ["Ga", 0.4991, 0.8325, 0.5654], ["Ga", 0.5008, 0.3335, 0.5647], ["Ga", 0.6673, 0.6672, 0.5651], ["Ga", 0.8327, 0.0003, 0.565], ["Ga", 0.667, 0.1666, 0.5654], ["Ga", 0.8342, 0.4998, 0.5652], ["Ga", 0.0001, 0.833, 0.5648], ["Ga", 0.9997, 0.3337, 0.5656], ["N", 0.0, 0.5, 0.5511], ["N", 0.1667, 0.8333, 0.5511], ["N", 0.0, 0.0, 0.5511], ["N", 0.1667, 0.3333, 0.5511], ["N", 0.3333, 0.6667, 0.5511], ["N", 0.3333, 0.1667, 0.5511], ["N", 0.5, 0.5, 0.5511], ["N", 0.6667, 0.8333, 0.5511], ["N", 0.5, 0.0, 0.5511], ["N", 0.6667, 0.3333, 0.5511], ["N", 0.8333, 0.6667, 0.5511], ["N", 0.8333, 0.1667, 0.5511], ["Ga", 0.0, 0.5, 0.5076], ["Ga", 0.1667, 0.8333, 0.5076], ["Ga", 0.0, 0.0, 0.5076], ["Ga", 0.1667, 0.3333, 0.5076], ["Ga", 0.3333, 0.6667, 0.5076], ["Ga", 0.3333, 0.1667, 0.5076], ["Ga", 0.5, 0.5, 0.5076], ["Ga", 0.6667, 0.8333, 0.5076], ["Ga", 0.5, 0.0, 0.5076], ["Ga", 0.6667, 0.3333, 0.5076], ["Ga", 0.8333, 0.6667, 0.5076], ["Ga", 0.8333, 0.1667, 0.5076], ["N", 0.1667, 0.6667, 0.4934], ["N", 0.3333, 1.0, 0.4934], ["N", 0.1667, 0.1667, 0.4934], ["N", 0.3333, 0.5, 0.4934], ["N", 0.5, 0.8333, 0.4934], ["N", 0.5, 0.3333, 0.4934], ["N", 0.6667, 0.6667, 0.4934], ["N", 0.8333, 1.0, 0.4934], ["N", 0.6667, 0.1667, 0.4934], ["N", 0.8333, 0.5, 0.4934], ["N", 0.0, 0.8333, 0.4934], ["N", 1.0, 0.3333, 0.4934], ["Ga", 0.1667, 0.6667, 0.4499], ["Ga", 0.3333, 1.0, 0.4499], ["Ga", 0.1667, 0.1667, 0.4499], ["Ga", 0.3333, 0.5, 0.4499], ["Ga", 0.5, 0.8333, 0.4499], ["Ga", 0.5, 0.3333, 0.4499], ["Ga", 0.6667, 0.6667, 0.4499], ["Ga", 0.8333, 1.0, 0.4499], ["Ga", 0.6667, 0.1667, 0.4499], ["Ga", 0.8333, 0.5, 0.4499], ["Ga", 0.0, 0.8333, 0.4499], ["Ga", 1.0, 0.3333, 0.4499], ["N", 0.0, 0.5, 0.4357], ["N", 0.1667, 0.8333, 0.4357], ["N", 0.0, 0.0, 0.4357], ["N", 0.1667, 0.3333, 0.4357], ["N", 0.3333, 0.6667, 0.4357], ["N", 0.3333, 0.1667, 0.4357], ["N", 0.5, 0.5, 0.4357], ["N", 0.6667, 0.8333, 0.4357], ["N", 0.5, 0.0, 0.4357], ["N", 0.6667, 0.3333, 0.4357], ["N", 0.8333, 0.6667, 0.4357], ["N", 0.8333, 0.1667, 0.4357], ["Ga", 0.0, 0.5, 0.3923], ["Ga", 0.1667, 0.8333, 0.3923], ["Ga", 0.0, 0.0, 0.3923], ["Ga", 0.1667, 0.3333, 0.3923], ["Ga", 0.3333, 0.6667, 0.3923], ["Ga", 0.3333, 0.1667, 0.3923], ["Ga", 0.5, 0.5, 0.3923], ["Ga", 0.6667, 0.8333, 0.3923], ["Ga", 0.5, 0.0, 0.3923], ["Ga", 0.6667, 0.3333, 0.3923], ["Ga", 0.8333, 0.6667, 0.3923], ["Ga", 0.8333, 0.1667, 0.3923], ["N", 0.1667, 0.6667, 0.3781], ["N", 0.3333, 1.0, 0.3781], ["N", 0.1667, 0.1667, 0.3781], ["N", 0.3333, 0.5, 0.3781], ["N", 0.5, 0.8333, 0.3781], ["N", 0.5, 0.3333, 0.3781], ["N", 0.6667, 0.6667, 0.3781], ["N", 0.8333, 1.0, 0.3781], ["N", 0.6667, 0.1667, 0.3781], ["N", 0.8333, 0.5, 0.3781], ["N", 0.0, 0.8333, 0.3781], ["N", 1.0, 0.3333, 0.3781], ["H", 0.3333, 1.0, 0.3554], ["H", 0.1667, 0.1667, 0.3554], ["H", 0.3333, 0.5, 0.3554], ["H", 0.5, 0.8333, 0.3554], ["H", 0.6667, 0.6667, 0.3554], ["H", 0.6667, 0.1667, 0.3554], ["H", 0.8333, 0.5, 0.3554], ["H", 0.0, 0.8333, 0.3554], ["H", 1.0, 0.3333, 0.3554], ["Ga", 0.0005, 0.4991, 0.0082], ["Ga", 0.1667, 0.8365, 0.9994], ["Ga", 0.9994, 1.0, 0.9998], ["Ga", 0.1686, 0.3325, 0.0003], ["Ga", 0.3357, 0.6664, 0.0015], ["Ga", 0.3348, 0.1652, 0.9999], ["Ga", 0.5001, 0.4992, 0.9996], ["Ga", 0.6686, 0.8332, 0.0002], ["Ga", 0.5029, 0.0008, 0.0], ["Ga", 0.6669, 0.3334, 0.9991], ["Ga", 0.837, 0.6692, 0.9983], ["Ga", 0.8316, 0.1657, 0.0024], ["N", 0.1674, 0.6688, 0.0138], ["N", 0.3349, 0.9986, 0.0142], ["N", 0.1679, 0.1657, 0.0138], ["N", 0.3336, 0.4989, 0.0147], ["N", 0.5005, 0.8338, 0.0149], ["N", 0.5016, 0.3332, 0.0142], ["N", 0.6688, 0.6646, 0.0133], ["N", 0.8342, 1.0, 0.0149], ["N", 0.6658, 0.1687, 0.0147], ["N", 0.833, 0.5001, 0.0139], ["N", 0.0002, 0.8342, 0.0144], ["N", 0.0021, 0.333, 0.0154], ["Ga", 0.1688, 0.6693, 0.0585], ["Ga", 0.334, 0.0002, 0.0575], ["Ga", 0.167, 0.1661, 0.0574], ["Ga", 0.3338, 0.4996, 0.0579], ["Ga", 0.5009, 0.8342, 0.0579], ["Ga", 0.5, 0.3332, 0.0574], ["Ga", 0.6669, 0.6663, 0.0571], ["Ga", 0.8335, 0.9992, 0.0579], ["Ga", 0.6658, 0.1669, 0.0579], ["Ga", 0.8309, 0.5001, 0.0582], ["Ga", 0.9999, 0.8336, 0.0575], ["Ga", 0.0006, 0.3317, 0.0591], ["N", 0.0, 0.5, 0.0719], ["N", 0.1667, 0.8333, 0.0719], ["N", 0.0, 0.0, 0.0719], ["N", 0.1667, 0.3333, 0.0719], ["N", 0.3333, 0.6667, 0.0719], ["N", 0.3333, 0.1667, 0.0719], ["N", 0.5, 0.5, 0.0719], ["N", 0.6667, 0.8333, 0.0719], ["N", 0.5, 0.0, 0.0719], ["N", 0.6667, 0.3333, 0.0719], ["N", 0.8333, 0.6667, 0.0719], ["N", 0.8333, 0.1667, 0.0719], ["Ga", 0.0, 0.5, 0.1153], ["Ga", 0.1667, 0.8333, 0.1153], ["Ga", 0.0, 0.0, 0.1153], ["Ga", 0.1667, 0.3333, 0.1153], ["Ga", 0.3333, 0.6667, 0.1153], ["Ga", 0.3333, 0.1667, 0.1153], ["Ga", 0.5, 0.5, 0.1153], ["Ga", 0.6667, 0.8333, 0.1153], ["Ga", 0.5, 0.0, 0.1153], ["Ga", 0.6667, 0.3333, 0.1153], ["Ga", 0.8333, 0.6667, 0.1153], ["Ga", 0.8333, 0.1667, 0.1153], ["N", 0.1667, 0.6667, 0.1295], ["N", 0.3333, 1.0, 0.1295], ["N", 0.1667, 0.1667, 0.1295], ["N", 0.3333, 0.5, 0.1295], ["N", 0.5, 0.8333, 0.1295], ["N", 0.5, 0.3333, 0.1295], ["N", 0.6667, 0.6667, 0.1295], ["N", 0.8333, 1.0, 0.1295], ["N", 0.6667, 0.1667, 0.1295], ["N", 0.8333, 0.5, 0.1295], ["N", 0.0, 0.8333, 0.1295], ["N", 1.0, 0.3333, 0.1295], ["Ga", 0.1667, 0.6667, 0.173], ["Ga", 0.3333, 1.0, 0.173], ["Ga", 0.1667, 0.1667, 0.173], ["Ga", 0.3333, 0.5, 0.173], ["Ga", 0.5, 0.8333, 0.173], ["Ga", 0.5, 0.3333, 0.173], ["Ga", 0.6667, 0.6667, 0.173], ["Ga", 0.8333, 1.0, 0.173], ["Ga", 0.6667, 0.1667, 0.173], ["Ga", 0.8333, 0.5, 0.173], ["Ga", 0.0, 0.8333, 0.173], ["Ga", 1.0, 0.3333, 0.173], ["N", 0.0, 0.5, 0.1872], ["N", 0.1667, 0.8333, 0.1872], ["N", 0.0, 0.0, 0.1872], ["N", 0.1667, 0.3333, 0.1872], ["N", 0.3333, 0.6667, 0.1872], ["N", 0.3333, 0.1667, 0.1872], ["N", 0.5, 0.5, 0.1872], ["N", 0.6667, 0.8333, 0.1872], ["N", 0.5, 0.0, 0.1872], ["N", 0.6667, 0.3333, 0.1872], ["N", 0.8333, 0.6667, 0.1872], ["N", 0.8333, 0.1667, 0.1872], ["Ga", 0.0, 0.5, 0.2306], ["Ga", 0.1667, 0.8333, 0.2306], ["Ga", 0.0, 0.0, 0.2306], ["Ga", 0.1667, 0.3333, 0.2306], ["Ga", 0.3333, 0.6667, 0.2306], ["Ga", 0.3333, 0.1667, 0.2306], ["Ga", 0.5, 0.5, 0.2306], ["Ga", 0.6667, 0.8333, 0.2306], ["Ga", 0.5, 0.0, 0.2306], ["Ga", 0.6667, 0.3333, 0.2306], ["Ga", 0.8333, 0.6667, 0.2306], ["Ga", 0.8333, 0.1667, 0.2306], ["N", 0.1667, 0.6667, 0.2449], ["N", 0.3333, 1.0, 0.2449], ["N", 0.1667, 0.1667, 0.2449], ["N", 0.3333, 0.5, 0.2449], ["N", 0.5, 0.8333, 0.2449], ["N", 0.5, 0.3333, 0.2449], ["N", 0.6667, 0.6667, 0.2449], ["N", 0.8333, 1.0, 0.2449], ["N", 0.6667, 0.1667, 0.2449], ["N", 0.8333, 0.5, 0.2449], ["N", 0.0, 0.8333, 0.2449], ["N", 1.0, 0.3333, 0.2449], ["H", 0.3333, 1.0, 0.2675], ["H", 0.1667, 0.1667, 0.2675], ["H", 0.3333, 0.5, 0.2675], ["H", 0.5, 0.8333, 0.2675], ["H", 0.6667, 0.6667, 0.2675], ["H", 0.6667, 0.1667, 0.2675], ["H", 0.8333, 0.5, 0.2675], ["H", 0.0, 0.8333, 0.2675], ["H", 1.0, 0.3333, 0.2675], ["O", 0.0294, 0.8898, 0.8452], ["O", 0.0056, 0.5083, 0.6666], ["Hf", 0.7881, 0.0018, 0.8762], ["O", 0.7235, 0.7297, 0.9003], ["N", 0.1598, 0.8429, 0.6645], ["Mg", 0.8328, 0.9852, 0.685], ["Hf", 0.7203, 0.51, 0.8053], ["O", 0.4888, 0.7457, 0.797], ["O", 0.3601, 0.3485, 0.7131], ["O", 0.3959, 0.1885, 0.7698], ["Hf", 0.493, 0.3236, 0.9349], ["N", 0.513, 0.1852, 0.7155], ["O", 0.6896, 0.0283, 0.7992], ["O", 0.632, 0.9807, 0.9068], ["Hf", 0.0058, 0.3056, 0.6949], ["Mg", 0.486, 0.0214, 0.8779], ["Hf", 0.4167, 0.1999, 0.8169], ["Hf", 0.6555, 0.163, 0.6915], ["O", 0.8379, 0.1821, 0.9624], ["O", 0.1616, 0.347, 0.6643], ["N", 0.3276, 0.669, 0.6673], ["O", 0.654, 0.8302, 0.9604], ["N", 0.2169, 0.1671, 0.8313], ["O", 0.5312, 0.1716, 0.9123], ["O", 0.3373, 0.8458, 0.7133], ["O", 0.4354, 0.5428, 0.8495], ["Hf", 0.8316, 0.508, 0.6924], ["O", 0.1384, 0.6652, 0.8534], ["Mg", 0.8199, 0.5296, 0.9275], ["O", 0.6614, 0.299, 0.8155], ["O", 0.1756, 0.4492, 0.7181], ["O", 0.7468, 0.5387, 0.7603], ["Mg", 0.6725, 0.6657, 0.6815], ["O", 0.5034, 0.4029, 0.812], ["Hf", 0.3687, 0.0361, 0.7407], ["O", 0.9973, 0.0024, 0.6621], ["Mg", 0.6367, 0.9678, 0.7581], ["O", 0.6747, 0.3465, 0.9572], ["O", 0.6668, 0.8336, 0.6636], ["Mg", 0.2766, 0.393, 0.7478], ["O", 0.6581, 0.5059, 0.7092], ["Hf", 0.9576, 0.9645, 0.744], ["O", 0.2022, 0.674, 0.7923], ["Mg", 0.9964, 0.1657, 0.9409], ["Hf", 0.348, 0.5004, 0.6893], ["Hf", 0.2969, 0.4929, 0.9333], ["O", 0.9274, 0.5861, 0.8026], ["O", 0.036, 0.0858, 0.7831], ["O", 0.1557, 0.3323, 0.9594], ["O", 0.8311, 0.814, 0.7145], ["Mg", 0.6977, 0.8525, 0.8069], ["O", 0.8851, 0.3982, 0.8506], ["O", 0.4738, 0.4707, 0.9591], ["Mg", 0.518, 0.3552, 0.742], ["Mg", 0.2684, 0.3965, 0.8701], ["O", 0.8225, 0.6393, 0.6625], ["O", 0.6699, 0.6627, 0.7975], ["O", 0.5307, 0.0034, 0.6632], ["Hf", 0.9887, 0.3381, 0.8814], ["O", 0.8732, 0.6771, 0.9582], ["O", 0.0018, 0.6334, 0.7182], ["O", 0.3851, 0.3942, 0.9059], ["O", 0.516, 0.0039, 0.9584], ["Hf", 0.0603, 0.5333, 0.8206], ["Mg", 0.3404, 0.9983, 0.9359], ["Hf", 0.0845, 0.2471, 0.8134], ["Hf", 0.3742, 0.8382, 0.8054], ["O", 0.4781, 0.504, 0.76], ["O", 0.64, 0.4504, 0.9026], ["N", 0.5192, 0.6733, 0.7127], ["O", 0.953, 0.7025, 0.9022], ["O", 0.3305, 0.1676, 0.6616], ["O", 0.4761, 0.1935, 0.8585], ["Mg", 0.9643, 0.651, 0.7607], ["Hf", 0.13, 0.0734, 0.8752], ["O", 0.6712, 0.3315, 0.6642], ["O", 0.8423, 0.164, 0.6654], ["O", 0.9387, 0.9553, 0.8934], ["O", 0.339, 0.6605, 0.9604], ["O", 0.9932, 0.9998, 0.9583], ["O", 0.139, 0.4139, 0.8435], ["Hf", 0.6635, 0.6673, 0.746], ["O", 0.2922, 0.9772, 0.8091], ["O", 0.4195, 0.8551, 0.8497], ["O", 0.4553, 0.9549, 0.7673], ["N", 0.9216, 0.1499, 0.846], ["Hf", 0.017, 0.8562, 0.9343], ["O", 0.8213, 0.3621, 0.9061], ["Hf", 0.4995, 0.8269, 0.6915], ["O", 0.1683, 0.0044, 0.725], ["Hf", 0.1642, 0.0134, 0.6808], ["O", 0.1235, 0.2345, 0.891], ["O", 0.246, 0.4048, 0.7898], ["O", 0.6847, 0.1428, 0.8628], ["Hf", 0.5082, 0.8253, 0.9362], ["O", 0.4941, 0.4941, 0.6616], ["Hf", 0.6818, 0.3363, 0.8701], ["Hf", 0.7085, 0.1733, 0.9304], ["O", 0.1936, 0.0024, 0.9079], ["O", 0.7569, 0.8767, 0.7623], ["O", 0.3502, 0.8595, 0.9087], ["Hf", 0.2908, 0.7013, 0.8817], ["O", 0.0099, 0.8434, 0.7707], ["O", 0.9597, 0.3268, 0.7977], ["O", 0.8794, 0.1683, 0.9083], ["O", 0.1684, 0.8578, 0.9588], ["Hf", 0.5494, 0.5754, 0.8867], ["Hf", 0.1086, 0.9675, 0.8065], ["Hf", 0.783, 0.2014, 0.8214], ["O", 0.7476, 0.844, 0.8482], ["Hf", 0.4431, 0.5464, 0.8036], ["O", 0.6588, 0.0026, 0.7145], ["Hf", 0.172, 0.701, 0.6894], ["Hf", 0.8597, 0.7482, 0.8695], ["N", 0.1628, 0.4959, 0.9024], ["Mg", 0.4893, 0.3248, 0.6834], ["O", 0.3564, 0.163, 0.9592], ["O", 0.9738, 0.1269, 0.7163], ["O", 0.8399, 0.3297, 0.709], ["O", 0.7334, 0.5505, 0.8518], ["N", 0.4457, 0.666, 0.9053]]}, "structure_after_r2scan": {"lattice_angstrom": [[9.567, 5.524, 0.0], [-9.567, 5.524, 0.0], [0.0, 0.0, 45.042]], "sites_fractional": [["Ga", 0.0017, 0.5011, 0.6243], ["Ga", 0.1658, 0.834, 0.6232], ["Ga", 0.997, 0.9988, 0.621], ["Ga", 0.1653, 0.3332, 0.6231], ["Ga", 0.3308, 0.6665, 0.6251], ["Ga", 0.3346, 0.1674, 0.6205], ["Ga", 0.4991, 0.5, 0.6207], ["Ga", 0.6648, 0.8337, 0.6224], ["Ga", 0.5011, 0.9994, 0.6228], ["Ga", 0.6693, 0.334, 0.6224], ["Ga", 0.8353, 0.6654, 0.6223], ["Ga", 0.8339, 0.1665, 0.6237], ["N", 0.1658, 0.6668, 0.6091], ["N", 0.335, 0.9997, 0.6083], ["N", 0.1657, 0.1675, 0.6082], ["N", 0.3312, 0.5004, 0.6087], ["N", 0.4974, 0.831, 0.6087], ["N", 0.5028, 0.3341, 0.6081], ["N", 0.668, 0.6678, 0.6086], ["N", 0.8313, 0.0005, 0.6084], ["N", 0.6684, 0.167, 0.6088], ["N", 0.8357, 0.4988, 0.6085], ["N", 0.999, 0.8331, 0.608], ["N", 0.9989, 0.3338, 0.6093], ["Ga", 0.1667, 0.6665, 0.5659], ["Ga", 0.3336, 0.9993, 0.5652], ["Ga", 0.1664, 0.1673, 0.565], ["Ga", 0.3325, 0.5006, 0.5655], ["Ga", 0.499, 0.8325, 0.5656], ["Ga", 0.5009, 0.3336, 0.5649], ["Ga", 0.6674, 0.6674, 0.5653], ["Ga", 0.8328, 0.0003, 0.5652], ["Ga", 0.6671, 0.1666, 0.5655], ["Ga", 0.8342, 0.4998, 0.5654], ["Ga", 0.0, 0.833, 0.5651], ["Ga", 0.9997, 0.3337, 0.5658], ["N", 0.0, 0.5, 0.5511], ["N", 0.1667, 0.8333, 0.5511], ["N", 0.0, 0.0, 0.5511], ["N", 0.1667, 0.3333, 0.5511], ["N", 0.3333, 0.6667, 0.5511], ["N", 0.3333, 0.1667, 0.5511], ["N", 0.5, 0.5, 0.5511], ["N", 0.6667, 0.8333, 0.5511], ["N", 0.5, 0.0, 0.5511], ["N", 0.6667, 0.3333, 0.5511], ["N", 0.8333, 0.6667, 0.5511], ["N", 0.8333, 0.1667, 0.5511], ["Ga", 0.0, 0.5, 0.5076], ["Ga", 0.1667, 0.8333, 0.5076], ["Ga", 0.0, 0.0, 0.5076], ["Ga", 0.1667, 0.3333, 0.5076], ["Ga", 0.3333, 0.6667, 0.5076], ["Ga", 0.3333, 0.1667, 0.5076], ["Ga", 0.5, 0.5, 0.5076], ["Ga", 0.6667, 0.8333, 0.5076], ["Ga", 0.5, 0.0, 0.5076], ["Ga", 0.6667, 0.3333, 0.5076], ["Ga", 0.8333, 0.6667, 0.5076], ["Ga", 0.8333, 0.1667, 0.5076], ["N", 0.1667, 0.6667, 0.4934], ["N", 0.3333, 1.0, 0.4934], ["N", 0.1667, 0.1667, 0.4934], ["N", 0.3333, 0.5, 0.4934], ["N", 0.5, 0.8333, 0.4934], ["N", 0.5, 0.3333, 0.4934], ["N", 0.6667, 0.6667, 0.4934], ["N", 0.8333, 1.0, 0.4934], ["N", 0.6667, 0.1667, 0.4934], ["N", 0.8333, 0.5, 0.4934], ["N", 0.0, 0.8333, 0.4934], ["N", 1.0, 0.3333, 0.4934], ["Ga", 0.1667, 0.6667, 0.4499], ["Ga", 0.3333, 1.0, 0.4499], ["Ga", 0.1667, 0.1667, 0.4499], ["Ga", 0.3333, 0.5, 0.4499], ["Ga", 0.5, 0.8333, 0.4499], ["Ga", 0.5, 0.3333, 0.4499], ["Ga", 0.6667, 0.6667, 0.4499], ["Ga", 0.8333, 1.0, 0.4499], ["Ga", 0.6667, 0.1667, 0.4499], ["Ga", 0.8333, 0.5, 0.4499], ["Ga", 0.0, 0.8333, 0.4499], ["Ga", 1.0, 0.3333, 0.4499], ["N", 0.0, 0.5, 0.4357], ["N", 0.1667, 0.8333, 0.4357], ["N", 0.0, 0.0, 0.4357], ["N", 0.1667, 0.3333, 0.4357], ["N", 0.3333, 0.6667, 0.4357], ["N", 0.3333, 0.1667, 0.4357], ["N", 0.5, 0.5, 0.4357], ["N", 0.6667, 0.8333, 0.4357], ["N", 0.5, 0.0, 0.4357], ["N", 0.6667, 0.3333, 0.4357], ["N", 0.8333, 0.6667, 0.4357], ["N", 0.8333, 0.1667, 0.4357], ["Ga", 0.0, 0.5, 0.3923], ["Ga", 0.1667, 0.8333, 0.3923], ["Ga", 0.0, 0.0, 0.3923], ["Ga", 0.1667, 0.3333, 0.3923], ["Ga", 0.3333, 0.6667, 0.3923], ["Ga", 0.3333, 0.1667, 0.3923], ["Ga", 0.5, 0.5, 0.3923], ["Ga", 0.6667, 0.8333, 0.3923], ["Ga", 0.5, 0.0, 0.3923], ["Ga", 0.6667, 0.3333, 0.3923], ["Ga", 0.8333, 0.6667, 0.3923], ["Ga", 0.8333, 0.1667, 0.3923], ["N", 0.1667, 0.6667, 0.3781], ["N", 0.3333, 1.0, 0.3781], ["N", 0.1667, 0.1667, 0.3781], ["N", 0.3333, 0.5, 0.3781], ["N", 0.5, 0.8333, 0.3781], ["N", 0.5, 0.3333, 0.3781], ["N", 0.6667, 0.6667, 0.3781], ["N", 0.8333, 1.0, 0.3781], ["N", 0.6667, 0.1667, 0.3781], ["N", 0.8333, 0.5, 0.3781], ["N", 0.0, 0.8333, 0.3781], ["N", 1.0, 0.3333, 0.3781], ["H", 0.3333, 1.0, 0.3554], ["H", 0.1667, 0.1667, 0.3554], ["H", 0.3333, 0.5, 0.3554], ["H", 0.5, 0.8333, 0.3554], ["H", 0.6667, 0.6667, 0.3554], ["H", 0.6667, 0.1667, 0.3554], ["H", 0.8333, 0.5, 0.3554], ["H", 0.0, 0.8333, 0.3554], ["H", 1.0, 0.3333, 0.3554], ["Ga", 0.0002, 0.4995, 0.0073], ["Ga", 0.166, 0.8375, 0.9992], ["Ga", 0.9986, 0.0006, 0.9996], ["Ga", 0.1682, 0.333, 1.0], ["Ga", 0.3352, 0.6661, 0.0012], ["Ga", 0.3343, 0.1661, 0.9996], ["Ga", 0.4996, 0.4994, 0.9991], ["Ga", 0.6678, 0.8335, 0.9999], ["Ga", 0.5014, 0.0008, 0.0002], ["Ga", 0.6657, 0.3337, 0.9988], ["Ga", 0.8366, 0.6695, 0.9982], ["Ga", 0.8305, 0.1661, 0.0021], ["N", 0.1671, 0.6694, 0.0137], ["N", 0.334, 0.9995, 0.0143], ["N", 0.1674, 0.1663, 0.0138], ["N", 0.3334, 0.499, 0.0146], ["N", 0.4998, 0.8337, 0.0149], ["N", 0.5011, 0.3337, 0.0142], ["N", 0.6684, 0.6652, 0.0133], ["N", 0.8335, 0.0006, 0.0148], ["N", 0.6651, 0.1692, 0.0147], ["N", 0.8327, 0.5002, 0.0138], ["N", 0.9998, 0.8349, 0.0144], ["N", 0.0017, 0.3335, 0.0153], ["Ga", 0.1687, 0.6693, 0.0581], ["Ga", 0.3338, 0.0004, 0.0573], ["Ga", 0.1669, 0.1662, 0.0572], ["Ga", 0.3338, 0.4995, 0.0576], ["Ga", 0.5007, 0.8341, 0.0577], ["Ga", 0.4999, 0.3333, 0.0572], ["Ga", 0.6667, 0.6663, 0.0568], ["Ga", 0.8334, 0.9993, 0.0577], ["Ga", 0.6657, 0.167, 0.0576], ["Ga", 0.8309, 0.5001, 0.0579], ["Ga", 0.9998, 0.8337, 0.0572], ["Ga", 0.0006, 0.3319, 0.0587], ["N", 0.0, 0.5, 0.0719], ["N", 0.1667, 0.8333, 0.0719], ["N", 0.0, 0.0, 0.0719], ["N", 0.1667, 0.3333, 0.0719], ["N", 0.3333, 0.6667, 0.0719], ["N", 0.3333, 0.1667, 0.0719], ["N", 0.5, 0.5, 0.0719], ["N", 0.6667, 0.8333, 0.0719], ["N", 0.5, 0.0, 0.0719], ["N", 0.6667, 0.3333, 0.0719], ["N", 0.8333, 0.6667, 0.0719], ["N", 0.8333, 0.1667, 0.0719], ["Ga", 0.0, 0.5, 0.1153], ["Ga", 0.1667, 0.8333, 0.1153], ["Ga", 0.0, 0.0, 0.1153], ["Ga", 0.1667, 0.3333, 0.1153], ["Ga", 0.3333, 0.6667, 0.1153], ["Ga", 0.3333, 0.1667, 0.1153], ["Ga", 0.5, 0.5, 0.1153], ["Ga", 0.6667, 0.8333, 0.1153], ["Ga", 0.5, 0.0, 0.1153], ["Ga", 0.6667, 0.3333, 0.1153], ["Ga", 0.8333, 0.6667, 0.1153], ["Ga", 0.8333, 0.1667, 0.1153], ["N", 0.1667, 0.6667, 0.1295], ["N", 0.3333, 1.0, 0.1295], ["N", 0.1667, 0.1667, 0.1295], ["N", 0.3333, 0.5, 0.1295], ["N", 0.5, 0.8333, 0.1295], ["N", 0.5, 0.3333, 0.1295], ["N", 0.6667, 0.6667, 0.1295], ["N", 0.8333, 1.0, 0.1295], ["N", 0.6667, 0.1667, 0.1295], ["N", 0.8333, 0.5, 0.1295], ["N", 0.0, 0.8333, 0.1295], ["N", 1.0, 0.3333, 0.1295], ["Ga", 0.1667, 0.6667, 0.173], ["Ga", 0.3333, 1.0, 0.173], ["Ga", 0.1667, 0.1667, 0.173], ["Ga", 0.3333, 0.5, 0.173], ["Ga", 0.5, 0.8333, 0.173], ["Ga", 0.5, 0.3333, 0.173], ["Ga", 0.6667, 0.6667, 0.173], ["Ga", 0.8333, 1.0, 0.173], ["Ga", 0.6667, 0.1667, 0.173], ["Ga", 0.8333, 0.5, 0.173], ["Ga", 0.0, 0.8333, 0.173], ["Ga", 1.0, 0.3333, 0.173], ["N", 0.0, 0.5, 0.1872], ["N", 0.1667, 0.8333, 0.1872], ["N", 0.0, 0.0, 0.1872], ["N", 0.1667, 0.3333, 0.1872], ["N", 0.3333, 0.6667, 0.1872], ["N", 0.3333, 0.1667, 0.1872], ["N", 0.5, 0.5, 0.1872], ["N", 0.6667, 0.8333, 0.1872], ["N", 0.5, 0.0, 0.1872], ["N", 0.6667, 0.3333, 0.1872], ["N", 0.8333, 0.6667, 0.1872], ["N", 0.8333, 0.1667, 0.1872], ["Ga", 0.0, 0.5, 0.2306], ["Ga", 0.1667, 0.8333, 0.2306], ["Ga", 0.0, 0.0, 0.2306], ["Ga", 0.1667, 0.3333, 0.2306], ["Ga", 0.3333, 0.6667, 0.2306], ["Ga", 0.3333, 0.1667, 0.2306], ["Ga", 0.5, 0.5, 0.2306], ["Ga", 0.6667, 0.8333, 0.2306], ["Ga", 0.5, 0.0, 0.2306], ["Ga", 0.6667, 0.3333, 0.2306], ["Ga", 0.8333, 0.6667, 0.2306], ["Ga", 0.8333, 0.1667, 0.2306], ["N", 0.1667, 0.6667, 0.2449], ["N", 0.3333, 1.0, 0.2449], ["N", 0.1667, 0.1667, 0.2449], ["N", 0.3333, 0.5, 0.2449], ["N", 0.5, 0.8333, 0.2449], ["N", 0.5, 0.3333, 0.2449], ["N", 0.6667, 0.6667, 0.2449], ["N", 0.8333, 1.0, 0.2449], ["N", 0.6667, 0.1667, 0.2449], ["N", 0.8333, 0.5, 0.2449], ["N", 0.0, 0.8333, 0.2449], ["N", 1.0, 0.3333, 0.2449], ["H", 0.3333, 1.0, 0.2675], ["H", 0.1667, 0.1667, 0.2675], ["H", 0.3333, 0.5, 0.2675], ["H", 0.5, 0.8333, 0.2675], ["H", 0.6667, 0.6667, 0.2675], ["H", 0.6667, 0.1667, 0.2675], ["H", 0.8333, 0.5, 0.2675], ["H", 0.0, 0.8333, 0.2675], ["H", 1.0, 0.3333, 0.2675], ["O", 0.0176, 0.8934, 0.8445], ["O", 0.0043, 0.5086, 0.6665], ["Hf", 0.7816, 0.0066, 0.8761], ["O", 0.7236, 0.7159, 0.9032], ["N", 0.1595, 0.8446, 0.6648], ["Mg", 0.8316, 0.9847, 0.6856], ["Hf", 0.7176, 0.5109, 0.8053], ["O", 0.4869, 0.7475, 0.7962], ["O", 0.3576, 0.3472, 0.7132], ["O", 0.3917, 0.1883, 0.7701], ["Hf", 0.49, 0.3247, 0.934], ["N", 0.5098, 0.1835, 0.7155], ["O", 0.6804, 0.0247, 0.8005], ["O", 0.6282, 0.9829, 0.9077], ["Hf", 0.0046, 0.3054, 0.6952], ["Mg", 0.4832, 0.0214, 0.8784], ["Hf", 0.4182, 0.2027, 0.8173], ["Hf", 0.654, 0.1625, 0.692], ["O", 0.8356, 0.1834, 0.9622], ["O", 0.1601, 0.3472, 0.6642], ["N", 0.326, 0.6687, 0.6676], ["O", 0.6517, 0.831, 0.9603], ["N", 0.217, 0.1748, 0.8331], ["O", 0.5251, 0.1679, 0.913], ["O", 0.3351, 0.8438, 0.7137], ["O", 0.4328, 0.5422, 0.8487], ["Hf", 0.8298, 0.5071, 0.6925], ["O", 0.1303, 0.662, 0.8537], ["Mg", 0.816, 0.5338, 0.9264], ["O", 0.6581, 0.2993, 0.8156], ["O", 0.174, 0.4484, 0.7182], ["O", 0.7461, 0.5437, 0.7605], ["Mg", 0.6718, 0.6652, 0.682], ["O", 0.5004, 0.4039, 0.8117], ["Hf", 0.3653, 0.0364, 0.7409], ["O", 0.9969, 0.0022, 0.6623], ["Mg", 0.6326, 0.9654, 0.7588], ["O", 0.6711, 0.3456, 0.9572], ["O", 0.6667, 0.8333, 0.6637], ["Mg", 0.2733, 0.3913, 0.7481], ["O", 0.6562, 0.5028, 0.7091], ["Hf", 0.9572, 0.9651, 0.7444], ["O", 0.2026, 0.676, 0.7931], ["Mg", 0.9932, 0.1654, 0.9402], ["Hf", 0.3463, 0.4989, 0.6895], ["Hf", 0.2882, 0.4914, 0.932], ["O", 0.9242, 0.5821, 0.8023], ["O", 0.0398, 0.0901, 0.7827], ["O", 0.1535, 0.3312, 0.9593], ["O", 0.8284, 0.814, 0.715], ["Mg", 0.6932, 0.8511, 0.8086], ["O", 0.8835, 0.3954, 0.8506], ["O", 0.4757, 0.4709, 0.9589], ["Mg", 0.5152, 0.3554, 0.742], ["Mg", 0.2735, 0.3742, 0.8655], ["O", 0.8205, 0.6387, 0.6625], ["O", 0.6675, 0.6638, 0.7982], ["O", 0.5314, 0.0036, 0.6632], ["Hf", 0.9932, 0.3458, 0.882], ["O", 0.8736, 0.677, 0.9584], ["O", 0.9991, 0.6332, 0.7183], ["O", 0.3831, 0.3987, 0.905], ["O", 0.5104, 0.0028, 0.959], ["Hf", 0.0579, 0.5328, 0.8205], ["Mg", 0.3379, 0.0013, 0.9357], ["Hf", 0.0803, 0.2482, 0.8129], ["Hf", 0.3739, 0.8406, 0.8056], ["O", 0.4758, 0.5039, 0.7601], ["O", 0.6345, 0.4472, 0.9019], ["N", 0.5178, 0.6727, 0.7127], ["O", 0.956, 0.707, 0.9019], ["O", 0.3296, 0.169, 0.6615], ["O", 0.4767, 0.197, 0.8589], ["Mg", 0.9612, 0.6518, 0.7608], ["Hf", 0.1169, 0.0719, 0.8755], ["O", 0.6701, 0.3295, 0.6642], ["O", 0.8428, 0.1637, 0.6654], ["O", 0.9281, 0.954, 0.8942], ["O", 0.3372, 0.6585, 0.9605], ["O", 0.9903, 0.0007, 0.9586], ["O", 0.1381, 0.4132, 0.8445], ["Hf", 0.6614, 0.6702, 0.7464], ["O", 0.2907, 0.9798, 0.8103], ["O", 0.4158, 0.8554, 0.8501], ["O", 0.4523, 0.9569, 0.7675], ["N", 0.9175, 0.1434, 0.845], ["Hf", 0.0137, 0.8571, 0.9342], ["O", 0.8177, 0.3643, 0.9061], ["Hf", 0.498, 0.8268, 0.692], ["O", 0.1653, 0.0033, 0.725], ["Hf", 0.1642, 0.0156, 0.681], ["O", 0.1224, 0.2394, 0.8918], ["O", 0.2422, 0.4087, 0.7899], ["O", 0.6814, 0.1404, 0.8629], ["Hf", 0.5043, 0.8268, 0.9367], ["O", 0.493, 0.4937, 0.6616], ["Hf", 0.6824, 0.3401, 0.8697], ["Hf", 0.7065, 0.1773, 0.9302], ["O", 0.1871, 0.0042, 0.9077], ["O", 0.7573, 0.8793, 0.7632], ["O", 0.3457, 0.8611, 0.909], ["Hf", 0.2837, 0.7021, 0.882], ["O", 0.0108, 0.8453, 0.7715], ["O", 0.9554, 0.3257, 0.7976], ["O", 0.877, 0.1719, 0.9078], ["O", 0.1664, 0.8609, 0.9589], ["Hf", 0.5452, 0.5832, 0.8866], ["Hf", 0.1084, 0.9716, 0.8067], ["Hf", 0.7794, 0.2008, 0.8215], ["O", 0.7258, 0.8308, 0.8516], ["Hf", 0.4406, 0.5485, 0.8032], ["O", 0.6574, 0.0021, 0.7149], ["Hf", 0.1704, 0.7016, 0.6898], ["Hf", 0.8543, 0.7476, 0.8702], ["N", 0.1516, 0.505, 0.9048], ["Mg", 0.4895, 0.3253, 0.6836], ["O", 0.3537, 0.1651, 0.9592], ["O", 0.974, 0.1271, 0.7164], ["O", 0.8383, 0.3288, 0.7091], ["O", 0.7371, 0.5523, 0.8515], ["N", 0.4398, 0.6692, 0.9052]]}, "definitions": "The barrier for holes is the channel's valence edge less the insulator's, and that for electrons is the insulator's conduction edge less the channel's. By our own rule, the glass's valence edge passes over one filled level for every 20 anions, which in oxides usually puts it 0.2 to 0.7 eV under the highest, and with nitrogen can put it further. Its conduction edge passes over up to as many empty levels that are spread over fewer than ten atoms.", "run_times": ["r²SCAN and HSE06 on the channel's crystal (4 atoms): 11 s on 16 vCPUs (Intel Xeon).", "melt, quench and vibrations of the glass with PET-MAD, 6 runs (105 atoms): 1,005 to 2,029 s each on 4 vCPUs (AMD EPYC, Intel Xeon).", "r²SCAN relaxation of the glass in the DFT code, 6 runs (105 atoms): 197 to 789 s each on 16 vCPUs (Intel Xeon).", "levels of the glass in the DFT code, once with HSE06 and twice with dielectric-dependent PBE0, 6 runs (105 atoms): 624 to 1,485 s each on 16 vCPUs (Intel Xeon).", "melt and quench of the insulator on the channel with PET-MAD, 10 runs (289 atoms): 1,126 to 2,081 s each on 16 vCPUs (AMD EPYC).", "r²SCAN relaxation of the stack in the DFT code, 10 runs (379 atoms): 362 to 1,571 s each on 16 vCPUs (Intel Xeon)."]}